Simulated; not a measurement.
{"formula": "Cs2HBr", "space_group": "R3m", "property": "spin–orbit splittings at the band edges", "method": {"name": "r²SCAN with spin–orbit coupling", "program": "dft", "known_error": "In our tests on 11 semiconductors with no atom heavier than tellurium, r²SCAN's split-off energies were typically 5% under the measured ones (in Carrier and Wei, arXiv:cond-mat/0403409), while its gaps are usually too narrow, and its spin splittings have had only one test against measurement (Sakano et al., arXiv:1205.3005)."}, "notes": ["The bands, and so the gap, were made self-consistent with spin–orbit coupling, with no atom moved.", "Coordinates of k are in the reciprocal axes of the conventional cell.", "The remaining notes are on the crystal's structure and ground state.", "The gap in r²SCAN+rVV10 is typically 20 to 30% too narrow, by our tests."], "caution": "The crystal's structure or ground state is in some doubt; see the notes after the results.", "values": {"r²SCAN_gap_without_the_coupling_eV": 3.36, "r²SCAN_gap_with_the_coupling_eV": 3.35, "valence_top_at": "near k = (0.25, 0.25, 0)", "conduction_bottom_at": "zone-boundary point k = (0, 0, 1.5)", "valence_spin_splitting_meV": 12, "conduction_spin_splitting_meV": 0, "conduction_spin_splitting_coefficient_α_eV_Å": "under 0.05"}, "structure": {"cell": {"a": 4.655, "c": 24.571}, "sites": [["Cs", "3a", 0, 0, 0], ["Cs", "3a", 0, 0, 0.1902], ["H", "3a", 0, 0, 0.5949], ["Br", "3a", 0, 0, 0.762]], "relaxed_in": "r²SCAN+rVV10", "starting_structure": "a calculated one from the Alexandria database"}, "ground_state": {"method": "r²SCAN+rVV10", "program": "dft", "energy_above_hull_meV_per_atom": 51, "magnetic_order": "none"}, "notes_on_the_results": {"notes": ["Without the coupling, neither edge is a threefold level that lies clear of the other bands, so no split-off energy is given.", "Spins at the valence edge: the band's two branches lie 12 meV apart, with their spins along [0 0 1]. The edge is a valley away from the k-points at which time reversal makes them meet, so it has no linear coefficient.", "Spins at the conduction edge: the band's two branches lie within 1 meV of each other. Near the zone-boundary point k = (0, 0, 1.5) they have no splitting that is linear in k, or one with a coefficient under 0.05 eV Å.", "The remaining notes are on the crystal's structure and ground state.", "Another structure of this formula, one from Alexandria in space group R-3m, lies 11 meV per atom below the crystal."]}, "run_times": {"this_property": ["r²SCAN single point, 2 runs (4 atoms): 6 s (64 k-points) and 10 s (256 k-points) on 4 vCPUs (Intel Xeon).", "r²SCAN single point with band energies, 2 runs (4 atoms, 64 k-points): 7 s (bands at 14 k-points) and 9 s (bands at 49 k-points) on 4 vCPUs (Intel Xeon).", "r²SCAN+SOC single point with band energies (4 atoms, 64 k-points, with a search for the band edges over many further k-points): 8 s on 16 vCPUs (AMD EPYC).", "Together these used 4.3 vCPU-minutes."]}}